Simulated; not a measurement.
{"step": "CH2CH(O)CHC* → CHCH(O)CHC* + H*", "face": "Ir(111)", "about": "Part of a network of reactions for the thermal atomic layer deposition of Ir on itself. The slab was cut from the crystal at rev-vdW-DF2's lattice (a = 3.859 Å), and is 11.1 Å thick, with its lowest 67% of atoms held. In rev-vdW-DF2's tests of this slab with Cl, CO and an adatom, a finer k-mesh than the energies' moved an energy of adsorption by up to 0.02 eV (1.0%), a wider cell (where the site was the same) by 0.05 eV (2.3%), and more held layers by 0.06 eV (2.9%), where the percentages are of those energies' mean size.", "method": "Plane-wave PAW DFT in our DFT code. rev-vdW-DF2 made the structures and vibrations, from starts that learned potentials proposed, and r²SCAN+rVV10, optB88-vdW and RPBE are single points on those structures. optB88-vdW is close kin to rev-vdW-DF2, so their agreement shows little, and RPBE has no dispersion, so it binds large fragments too weakly. A star marks what is adsorbed. Each fragment is alone in its cell on a clean face, where a film that grows is crowded and rough. Energies are electronic, with no zero-point energy unless they say so. The slab is Ir96, with its lowest 64 atoms held, in a cell of 1.03 nm² by 27.5 Å, with a dipole correction. Its k-mesh is 2×2 shifted for structures and 3×3 shifted for energies, which are extrapolated from a Gaussian smearing of 0.2 eV. Each energy had a search for lower electronic states. rev-vdW-DF2's also tested for a magnet, and the other methods have spin only where it found one. Wavenumbers are with the slab held still, so by the reduced mass the stretch of a bond to one of its atoms is too low, by up to about half where that atom is much the lighter. Reactants and products are each at their lowest found, and apart, from runs that aren't among those timed here. Atoms count as bonded within 1.22 times the sum of their covalent radii plus 0.1 Å, and hollows of different stacking aren't told apart.", "search": "The learned potential PET-MAD began 18 scans and 40 guesses with the bonds half made, and refined the lowest, which it also tried at 24 other places. Another learned potential climbed from 32 copies of the lowest tops. DFT tried 3 of the lowest paths, and a lower one may exist. Moves between sites and conformers are taken to be faster than the step. One calculator jumped between all these structures, which is the likely cause of any warning on its trajectory's energy.", "known_errors": ["Against 15 barriers of small molecules on Ru, Rh, Ir and NiAl, derived from measurements (three are those of functionals that match molecular beams, one of them RPBE), the mean absolute error was 0.41 eV (46% of the mean size) in rev-vdW-DF2, 0.50 (55%) in r²SCAN+rVV10, 0.35 (39%) in optB88-vdW and 0.16 (18%) in RPBE. On average rev-vdW-DF2 put the 7 from the gas 0.56 eV (77%) too low, the 5 splittings on the surface 0.29 eV (31%) too low and the 3 recombinations 0.28 eV (22%) too high. In rev-vdW-DF2, 29 differences between them of over 0.2 eV (0.87 on average) were 58% off, and 86% had the right sign. So rev-vdW-DF2 missed our pass mark (0.2 eV and 25%, with differences under 50% off and 85% right in sign). RPBE met it. Trends between faces are barely tested. No measured case had a halogen, a precursor or a large ligand, or was on Mo or a silicide.", "A random 162 steps were searched again on PET-MAD alone, about three times as hard and from another seed. In rev-vdW-DF2 its top was over 0.1 eV lower (about 14% of a typical barrier) in 24, and that much higher in 11. Only 10 of the lower ones were converged saddles that lead to the products, and those were at most 0.5 eV lower.", "As a test of the program alone, VASP made r²SCAN+rVV10 single points on the same structures for 1099 steps of smaller fragments without spin. Its barriers differed from our DFT code's by a mean 0.004 eV (0.6% of their mean size), and by at most 0.03."], "outcome": "The top is a saddle that was converged on DFT's forces, with a negative curvature along its mode. DFT relaxations from its two sides gave the structures before and after it. Those could stop at 0.05 eV/Å, so either may be a shelf and no true minimum.", "top_above_the_reactants_eV": {"rev-vdW-DF2": 0.75, "r²SCAN+rVV10": 0.7, "optB88-vdW": 0.86, "RPBE": 0.84, "range": "0.16 eV, 20% of their mean size (0.16 eV without RPBE)"}, "reaction_energy_eV": {"rev-vdW-DF2": 0.37, "r²SCAN+rVV10": 0.33, "optB88-vdW": 0.45, "RPBE": 0.45, "range": "0.12 eV, 30% of their mean size (0.12 eV without RPBE)", "signs": "agree"}, "rates": {"about": "By transition-state theory, at kT/h over the highest in free energy of the top and the two sides, with no tunnelling, diffusion or count of equivalent paths. Where two fragments meet, a constant is per site, and is to be multiplied by both coverages. The adsorbate's atoms vibrate harmonically on a rigid slab, with imaginary modes and those under 50 cm⁻¹ raised to that, which understates the entropy of what is loosely bound.", "°C": [200, 300, 400], "forward": {"rev-vdW-DF2_zero_point_change_to_the_top_eV": -0.14, "rev-vdW-DF2_prefactor_over_the_top_at_300_°C_per_s": "8.5e+12", "log10_rate_constant_per_s": {"rev-vdW-DF2": [6.4, 7.6, 8.4], "r²SCAN+rVV10": [6.9, 8.0, 8.8], "optB88-vdW": [5.2, 6.6, 7.6], "RPBE": [5.4, 6.8, 7.8], "range": [1.7, 1.4, 1.2], "range_without_RPBE": [1.7, 1.4, 1.2]}}, "backward": {"rev-vdW-DF2_zero_point_change_to_the_top_eV": -0.01, "rev-vdW-DF2_prefactor_over_the_top_at_300_°C_per_s": "5.8e+12", "log10_rate_constant_per_s": {"rev-vdW-DF2": [8.9, 9.5, 10.0], "r²SCAN+rVV10": [9.0, 9.6, 10.1], "optB88-vdW": [8.5, 9.3, 9.8], "RPBE": [8.7, 9.4, 9.9], "range": [0.5, 0.3, 0.3], "range_without_RPBE": [0.5, 0.3, 0.3]}}}, "in_rev-vdW-DF2": {"apart": {"CH2CH(O)CHC*": "C to 3 Ir; C to 1 Ir (×2); O to 1 Ir", "CHCH(O)CHC*": "C to 3 Ir; C to 1 Ir; C to 2 Ir; O to 1 Ir", "H*": "H to 1 Ir"}, "along_the_path": {"before": {"eV_against_the_top_on_the_structures_mesh": -0.52, "parting_C6–H8_Å": 1.1, "bonded": "C to 3 Ir; C to 1 Ir (×2); O to 1 Ir"}, "top": {"eV_against_the_top_on_the_structures_mesh": 0.0, "parting_C6–H8_Å": 1.56, "bonded": "C to 3 Ir; C to 1 Ir; C to 2 Ir; H to 1 Ir; O to 1 Ir"}, "after": {"eV_against_the_top_on_the_structures_mesh": -0.33, "parting_C6–H8_Å": 2.43, "bonded": "C to 3 Ir; C to 1 Ir; C to 2 Ir; H to 1 Ir; O to 1 Ir"}}, "at_the_top": {"bonds_to_the_slab_Å": {"C1–Ir(s)": [1.97, 2.02, 2.09], "C2–Ir(s)": [2.32], "C6–Ir(s)": [2.06, 2.22], "H8–Ir(s)": [1.66], "O9–Ir(s)": [2.0]}, "own_bonds_Å": {"C1–C2": 1.41, "C2–H3": 1.09, "C2–C4": 1.56, "C4–H5": 1.11, "C4–C6": 1.56, "C6–H7": 1.1, "C4–O9": 1.39}, "bader_charge_e": -0.83, "bader_charges_e": {"C1": -0.38, "C2": -0.06, "H3": 0.08, "C4": 0.58, "H5": 0.03, "C6": -0.21, "H7": 0.06, "H8": 0.01, "O9": -0.93}, "work_function_eV": {"clean": 5.75, "with_it": 5.03}, "d_band_centre_of_the_bonded_atoms_when_clean_eV": -2.13, "largest_move_of_a_slab_atom_Å": 0.23, "wavenumbers_cm-1": "799i 181 217 279 388 427 444 475 504 545 574 639 716 815 828 898 977 997 1129 1169 1198 1258 1339 1935 2877 2983 3060", "structure_Å": "C1 0.00 0.00 1.28; C2 1.04 -0.01 2.23; H3 1.16 -0.78 2.99; C4 1.67 1.39 2.50; H5 1.73 1.57 3.59; C6 0.76 2.46 1.80; H7 -0.01 2.85 2.48; H8 1.63 3.74 1.87; O9 2.98 1.46 2.00; Ir(s) 1.51 -0.84 0.11; Ir(s) 0.01 1.62 0.07; Ir(s) -1.33 -0.86 0.10; Ir(s) 1.47 3.86 0.23; Ir(s) 2.94 1.50 0.01"}}, "run_times": ["a search for a fragment's poses with the learned potential PET-MAD (105 atoms): 499 s on 16 vCPUs (AMD EPYC).", "a search for a step's saddles with the learned potential PET-MAD (105 atoms): 858 s on 16 vCPUs (Intel Xeon).", "rev-vdW-DF2 search for a saddle and its ends in our DFT code, with the learned potential PET-MAD choosing the steps (105 atoms): 875 s on 16 vCPUs (AMD EPYC).", "rev-vdW-DF2 relaxation of a slab in our DFT code (96 atoms): 58 s on 16 vCPUs (AMD EPYC).", "rev-vdW-DF2 single point on a slab in our DFT code, with a search for lower electronic states, 3 runs (96 to 105 atoms): 30 to 546 s each on 16 vCPUs (AMD EPYC).", "r²SCAN+rVV10 single point on a slab in our DFT code, with a search for lower electronic states, 2 runs (96 to 105 atoms): 206 to 320 s each on 16 vCPUs (AMD EPYC, Intel Xeon).", "optB88-vdW single point on a slab in our DFT code, with a search for lower electronic states, 2 runs (96 to 105 atoms): 52 to 118 s each on 16 vCPUs (AMD EPYC, Intel Xeon).", "RPBE single point on a slab in our DFT code, with a search for lower electronic states, 2 runs (96 to 105 atoms): 39 to 88 s each on 16 vCPUs (AMD EPYC).", "searches for saddles and their ends with a learned potential, and not DFT (105 atoms): 17 s on one shared H100.", "rev-vdW-DF2 force constants of an adsorbate by finite differences in our DFT code, 2 runs (105 atoms): 532 to 669 s each on 16 vCPUs (AMD EPYC)."]}